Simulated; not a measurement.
{"formula": "Sr3InN3", "space_group": "P6_3/m", "property": "elastic stiffness", "method": {"name": "r²SCAN, from the stresses under strains of about 1% with the atoms relaxed, at 0 K", "program": "dft", "known_error": "In our tests of r²SCAN on semiconductors and insulators without moments, the bulk modulus was typically 6% from the measured one (167 crystals), and the shear modulus 4%, mostly too high (57)."}, "notes": ["The constants are the independent ones, in Voigt's notation, with x along a and y in the plane of a and b.", "The first three moduli are a polycrystal's, as Hill's means of Reuss's and Voigt's bounds, and they give the sound speeds and the Debye temperature. The hydrostatic bulk modulus is a single crystal's, in the limit of zero pressure. The minimum conductivity is Cahill's estimate of what vibrations alone would carry in the same solid fully disordered, at high temperature, and isn't the crystal's.", "An elastically stable crystal can still have unstable vibrations."], "structure": {"cell": {"a": 7.791, "c": 5.442}, "sites": [["Sr", "6h", 0.3489, 0.0692, 0.25], ["In", "2c", "1/3", "2/3", 0.25], ["N", "6h", 0.0769, 0.6949, 0.25]], "relaxed_in": "r²SCAN", "starting_structure": "a calculated one from the Alexandria database"}, "values": {"bulk_modulus_GPa": 67.7, "shear_modulus_GPa": 42.1, "young_modulus_GPa": 105, "poisson_ratio": 0.24, "elastically_stable": true, "elastic_constants_GPa": {"C11": 126, "C12": 39.5, "C13": 38.4, "C33": 126, "C44": 40.4}, "density_g_per_cm3": 4.87, "hydrostatic_bulk_modulus_GPa": 67.7, "bulk_modulus_bounds_GPa": [67.7, 67.7], "shear_modulus_bounds_GPa": [42.1, 42.2], "universal_anisotropy_index": 0.01, "bulk_over_shear_modulus": 1.61, "young_moduli_along_x_y_z_GPa": [107, 107, 108], "linear_compressibilities_along_x_y_z_per_TPa": [4.9, 4.9, 4.97], "longitudinal_sound_speed_km_per_s": 5.04, "transverse_sound_speed_km_per_s": 2.94, "mean_sound_speed_km_per_s": 3.26, "debye_temperature_K": 355, "minimum_lattice_thermal_conductivity_W_per_m_K": 0.81}, "ground_state": {"method": "r²SCAN", "program": "dft", "energy_above_hull_meV_per_atom": 71, "magnetic_order": "none"}, "notes_on_the_results": {"notes": ["The remaining notes are on the crystal's structure and ground state.", "At its size, the gap in r²SCAN is typically 20 to 40% too narrow, by our tests, and can be under half the real one."]}, "run_times": {"this_property": ["r²SCAN relaxation in a fixed cell for the elastic constants, 4 runs (14 atoms, 216 k-points): from 8 s (3 steps) to 34 s (4 steps) on 16 vCPUs (AMD EPYC), summing to 79 s."]}}